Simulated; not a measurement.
{"formula": "Rb2PtH2", "space_group": "R-3m", "property": "relaxed structure and formation energy", "method": {"name": "r²SCAN+rVV10", "program": "our DFT code"}, "notes": ["A learned potential took the relaxation's first steps, and DFT finished it. No distortion of lower symmetry was looked for, except any that an order of spins or orbitals brings, so the crystal may be unstable against one.", "The values with spin–orbit coupling rest on a further run, with no atom moved. All the others leave it out. In our tests on six compounds, our DFT code and VASP differed by 0.01 eV per atom on average in the coupling's effect on the formation energy.", "The hull is built from a list of measured and predicted phases of these elements, in the same method. Most of those were relaxed by a learned potential and then loosely by DFT, which in a few left the potential's cell as it was.", "In our tests the cohesive energies of 22 transition metals missed by 0.4 eV per atom on average, and a compound carries its elements' errors in proportion.", "The formation energy leaves out zero-point energy, which matters with so much hydrogen.", "The formation energy is relative to bcc Rb, fcc Pt and H₂ molecules.", "The gap in r²SCAN+rVV10 is typically 20 to 30% too narrow, by our tests.", "With spin–orbit coupling a gap in r²SCAN+rVV10 is usually too narrow, so it needn't be nearer the real one than the gap without."], "structure": {"cell": {"a": 5.192, "c": 17.674}, "sites": [["Rb", "6c", 0, 0, 0.2528], ["Pt", "3a", 0, 0, 0], ["H", "6c", 0, 0, 0.0937]], "relaxed_in": "r²SCAN+rVV10", "before_relaxation": {"source": "a calculated one from the Open Quantum Materials Database", "space_group": "R-3m", "cell": {"a": 5.25, "c": 17.839}, "sites": [["Rb", "6c", 0, 0, 0.2538], ["Pt", "3a", 0, 0, 0], ["H", "6c", 0, 0, 0.0938]]}}, "values": {"formation_energy_eV_per_atom": -0.331, "energy_above_hull_meV_per_atom": 27, "cohesive_energy_eV_per_atom": 2.82, "band_gap_eV": 2.43, "gap_is_direct": false, "least_direct_gap_eV": 2.44, "density_g_per_cm3": 4.44, "volume_Å3_per_atom": 27.51, "magnetic_order": "none", "formation_energy_with_spin_orbit_eV_per_atom": -0.302, "band_gap_with_spin_orbit_eV": 2.0, "least_direct_gap_with_spin_orbit_eV": 2.0, "dimensions_of_bonding": 3, "is_polar": false, "nearest_neighbours_Å": {"Pt–H": 1.66, "Rb–H": 2.81}, "neighbours": {"Rb": "4 H (1 at 2.81 and 3 at 3.01 Å) [RbH₄, all to one side, with angles of 86 and 119°]", "Pt": "2 H at 1.66 Å (180° apart)", "H": "1 Pt at 1.66 Å and 4 Rb (1 at 2.81 and 3 at 3.01 Å)"}, "shortest_distances_of_other_pairs_Å": {"Rb–Pt": 3.32}, "lowest_mixture_of_other_formulas": [{"formula": "Rb2PtH4", "space_group": "P4_2/mnm", "share_of_atoms": 0.7, "formation_energy_eV_per_atom": -0.462, "structure_is_from": "the Materials Project"}, {"formula": "RbPt2", "space_group": "Cmce", "share_of_atoms": 0.15, "formation_energy_eV_per_atom": -0.23, "structure_is_by_analogy": true}, {"formula": "Rb", "share_of_atoms": 0.15}], "energy_above_that_mixture_meV_per_atom": 27}, "notes_on_the_results": {"notes": ["Another structure of this formula, one from Alexandria in space group I4/mmm, lies 18 meV per atom below the crystal. That structure has a formation energy of −0.348 eV per atom and 25.8 Å³ per atom, and is listed with 5 atoms in its primitive cell. On its own mesh of k-points, that structure's gap is 2.2 eV in r²SCAN+rVV10.", "No moments survive from a start with parallel spins.", "The band gap is indirect, from the zone-boundary point k = (0, 0.5, 1) to a point near k = (0.44, 0, 0.01). The least direct gap lies at a point near k = (0.44, 0, 0.01). Here k is in the reciprocal axes of the conventional cell."], "on_the_method": {"known_error": "On compounds with a large volume per atom in our tests, it missed measured formation enthalpies by 0.06 eV per atom and volumes by 1.7% on average. Its competing phases and elements may have used any of our builds. Put on one zero, their energies agreed within 0.13 meV per atom in nine of ten, but about one magnetic run in fifty ended in another state."}}, "run_times": {"relaxation_and_ground_state": ["The learned potential PET-MAD, first guess at the structure, which DFT may not use (5 atoms): 16 s on 4 vCPUs (Intel Xeon).", "Our DFT code, r²SCAN+rVV10 single point, 3 runs (5 atoms): from 5 s (245 k-points) to 10 s (50 k-points) on 4 vCPUs (Intel Xeon), summing to 24 s.", "Our DFT code, r²SCAN+rVV10 relaxation (5 atoms, 108 k-points, 4 steps): 16 s on 4 vCPUs (Intel Xeon).", "Our DFT code, r²SCAN+rVV10 single point with band energies, 3 runs (5 atoms, 108 k-points): from 4 s (bands at 24 k-points) to 14 s (bands at 62 k-points) on 4 vCPUs (Intel Xeon), summing to 27 s.", "Our DFT code, r²SCAN+rVV10+SOC single point with band energies (5 atoms, 50 k-points, bands at 10 k-points): 16 s on 4 vCPUs (Intel Xeon).", "Our DFT code, r²SCAN+rVV10+SOC single point with band energies (5 atoms, 50 k-points, with a search for the band edges over many further k-points): 6 s on 16 vCPUs (Intel Xeon).", "Together these used 8.2 vCPU-minutes."]}}